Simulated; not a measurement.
{"formula": "FeMoO4", "space_group": "C2/m", "property": "relaxed structure and formation energy", "method": {"name": "r²SCAN+U (U = 2.5 eV on Fe and 2.7 eV on Mo)", "program": "dft", "known_error": "On oxides and halides with a U in our tests, it missed measured formation enthalpies by 0.03 eV per atom and volumes by 1% on average. Its competing phases and elements may have used any of our builds. Put on one zero, their energies agreed within 0.13 meV per atom in nine of ten, but about one magnetic run in fifty ended in another state."}, "notes": ["A learned potential took the relaxation's first steps, and DFT finished it. No distortion of lower symmetry was looked for, except any that an order of spins or orbitals brings, so the crystal may be unstable against one.", "The hull is built from a list of measured and predicted phases of these elements, in the same method. Most of those were relaxed by a learned potential and then loosely by DFT, which in a few left the potential's cell as it was.", "The energies of the metals with a U, and of O₂, F₂ and Cl₂, each have a shift that is fitted to measured formation enthalpies.", "A label such as Fe1 counts that element's sites, in the structure's order.", "A crystal with this formula and space group has been made, but this one began from another, predicted structure, and needn't have the same arrangement of atoms.", "The formation energy is relative to Fe's fitted energy, Mo's fitted energy and O₂'s fitted energy.", "Its gap is called direct or indirect in the zone of the magnetic cell, which is twice as large as the crystal's primitive cell and folds its bands.", "In our tests on oxides, the gap in r²SCAN with a U missed measured ones by 0.5 eV on average, and was about as often too wide as too narrow.", "r²SCAN+U can choose the wrong magnetic order, or give one to a crystal that really has none."], "caution": "Some of these results are doubtful; see the notes after them.", "structure": {"cell": {"a": 9.849, "b": 9.015, "c": 7.654, "beta": 114.14}, "sites": [["Fe", "4g", 0, 0.1958, 0], ["Fe", "4i", 0.1931, 0, 0.3451], ["Mo", "4h", 0, 0.2164, 0.5], ["Mo", "4i", 0.2153, 0, 0.8591], ["O", "4i", 0.15, 0, 0.0606], ["O", "4i", 0.1528, 0, 0.586], ["O", "8j", 0.0095, 0.1493, 0.7386], ["O", "8j", 0.1517, 0.3342, 0.5711], ["O", "8j", 0.1656, 0.3486, 0.0804]], "relaxed_in": "r²SCAN+U (U = 2.5 eV on Fe and 2.7 eV on Mo)", "before_relaxation": {"source": "a calculated one from the Alexandria database", "space_group": "C2/m", "cell": {"a": 9.944, "b": 9.059, "c": 7.922, "beta": 114.5}, "sites": [["Fe", "4g", 0, 0.1946, 0], ["Fe", "4i", 0.194, 0, 0.3468], ["Mo", "4h", 0, 0.2108, 0.5], ["Mo", "4i", 0.2114, 0, 0.8593], ["O", "4i", 0.1486, 0, 0.0567], ["O", "4i", 0.1493, 0, 0.5881], ["O", "8j", 0.0026, 0.1488, 0.7355], ["O", "8j", 0.1525, 0.3319, 0.5764], ["O", "8j", 0.1671, 0.3479, 0.0816]]}}, "values": {"formation_energy_eV_per_atom": -1.839, "energy_above_hull_meV_per_atom": 23, "band_gap_eV": 1.51, "gap_is_direct": false, "least_direct_gap_eV": 1.52, "density_g_per_cm3": 4.62, "volume_Å3_per_atom": 12.92, "magnetic_order": "antiferromagnetic", "kind_of_order_is_decided_in_this_method": true, "net_moment_μB_per_formula_unit": 0.0, "dimensions_of_bonding": 3, "is_polar": false, "nearest_neighbours_Å": {"Mo–O": 1.73, "Fe–O": 2.03}, "neighbours": {"Fe1 and Fe2": "6 O at 2.03 to 2.27 Å [FeO₆ octahedron, uneven bonds, angles 73 to 101°]", "Mo1 and Mo2": "6 O (4 at 1.73 to 1.92 and 2 at 2.29 to 2.39 Å) [MoO₆ octahedron, uneven bonds, angles 70 to 104°]", "O1": "1 Mo at 1.90 Å and 3 Fe (1 at 2.04 and 2 at 2.23 Å)", "O2": "3 Mo (1 at 1.92 and 2 at 2.39 Å) and 1 Fe at 2.04 Å", "O3": "2 Mo at 1.89 and 2.29 Å and 2 Fe at 2.08 and 2.27 Å", "O4 and O5": "1 Mo at 1.73 Å and 1 Fe at 2.03 to 2.05 Å (Mo–O–Fe 171°)"}, "shortest_distances_of_other_pairs_Å": {"Fe–Fe": 3.1, "Fe–Mo": 3.26, "Mo–Mo": 3.33}, "lowest_mixture_of_other_formulas": [{"formula": "Fe2Mo3O12", "space_group": "Pbcn", "share_of_atoms": 0.472, "formation_energy_eV_per_atom": -1.854, "structure_is_from": "the Materials Project"}, {"formula": "Fe2O3", "space_group": "R-3c", "share_of_atoms": 0.278, "formation_energy_eV_per_atom": -1.703, "structure_is_from": "the Materials Project"}, {"formula": "MoO2", "space_group": "P4_2/mnm", "share_of_atoms": 0.25, "formation_energy_eV_per_atom": -2.052, "structure_is_from": "the Materials Project"}], "energy_above_that_mixture_meV_per_atom": 23}, "measured": ["Measured: density 4.368 g/cm³ (β (MnMoO4 type, monoclinic), X-ray density).", "Measured: formation enthalpy -1.831 eV/atom (298 K, Kubaschewski's thermochemical tables).", "Measured: formation enthalpy -1060.2 kJ/mol (monoclinic, 298 K)."], "notes_on_the_results": {"notes": ["Through its 6 O, Fe1 shares edges with 3 Fe and 2 Mo, and corners with 4 Mo. Through its 6 O, Fe2 shares edges with 2 Fe and 3 Mo, and corners with 4 Mo. Through its 6 O, Mo1 shares edges with 2 Fe and 3 Mo, and corners with 4 Fe. Through its 6 O, Mo2 shares edges with 3 Fe and 2 Mo, and corners with 4 Fe.", "Another structure of this formula, one built by analogy with a form of MnMoO₄, in space group P2/c, lies 15 meV per atom below the crystal. That structure has a formation energy of −1.854 eV per atom and 11.1 Å³ per atom, and is listed with 12 atoms in its primitive cell. On its own mesh of k-points, that structure's gap is 1.2 eV in r²SCAN+U (a full calculation may find another magnetic order, and a gap that differs by about 1 eV).", "Occupations of the d shells' natural orbitals, out of 1 for each spin, with U = 2.5 eV on Fe and 2.7 eV on Mo: Fe1, majority 0.99 × 4, 0.98 and minority 0.93, 0.11, 0.10, 0.04, 0.03; Fe2, majority 0.99 × 4, 0.98 and minority 0.95, 0.12, 0.08, 0.04 × 2; Mo1, 0.42, 0.40, 0.39, 0.38, 0.37 in both spins; Mo2, majority 0.40 × 2, 0.39, 0.38 × 2 and minority 0.41, 0.40, 0.39, 0.38, 0.37.", "The electrons with a U may settle in several states, and this is the lowest that a search found in this cell."]}, "run_times": {"relaxation_and_ground_state": ["The learned potential PET-OMat, first guess at the structure, which DFT may not use (24 atoms): 8 s on 4 vCPUs (AMD EPYC).", "r²SCAN+U single point, 27 runs (spin-polarised): from 9 s (24 atoms, 36 k-points, light settings) to 59 s (48 atoms, 72 k-points) on 16 vCPUs, summing to 9.6 min.", "r²SCAN+U single point, 8 runs (24 atoms, light settings): from 7 s (18 k-points) to 29 s (18 k-points, spin-polarised) on 4 vCPUs (AMD EPYC), summing to 2.5 min.", "r²SCAN+U search for the lowest filling of the orbitals, 2 runs (spin-polarised, light settings): 61 s (48 atoms, 6 k-points) and 5.0 min (24 atoms, 9 k-points) on 4 vCPUs.", "r²SCAN+U relaxation (24 atoms, 36 k-points, spin-polarised, 6 steps): 19 s on 16 vCPUs (AMD EPYC).", "r²SCAN+U single point with band energies, 2 runs (48 atoms, 72 k-points, spin-polarised): 55 s (bands at 10 k-points) and 89 s (bands at 59 k-points) on 16 vCPUs (AMD EPYC).", "Together these used 3.9 vCPU-hours."]}}